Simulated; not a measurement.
{"formula": "FrK2Br3", "space_group": "P-3m1", "property": "relaxed structure and formation energy", "method": {"name": "r²SCAN+rVV10", "program": "dft", "known_error": "On compounds with a large volume per atom in our tests, it missed measured formation enthalpies by 0.06 eV per atom and volumes by 1.7% on average."}, "notes": ["A learned potential took the relaxation's first steps, and DFT finished it. No distortion of lower symmetry was looked for, except any that an order of spins or orbitals brings, so the crystal may be unstable against one.", "The values with spin–orbit coupling rest on a further run, with no atom moved. All the others leave it out.", "The hull is built from a list of measured and predicted phases of these elements, in the same method. Most of those were relaxed by a learned potential and then loosely by DFT, which in a few left the potential's cell as it was.", "A label such as Br1 counts that element's sites, in the structure's order.", "The formation energy is relative to bcc Fr (a calculated form, as the solid has never been made), bcc K and solid Br₂.", "Rough estimates, from structures that learned potentials relaxed, put some other structures of this formula higher, and DFT didn't calculate them.", "Nearly all the compounds of Fr from which the hull is built are copies of like elements' compounds, so a missing competing phase is likelier than usual.", "Francium has no stable isotope, so this crystal is radioactive.", "The gap of a halide in r²SCAN+rVV10 is typically 25 to 35% too narrow, by our tests.", "With spin–orbit coupling a gap in r²SCAN+rVV10 is usually too narrow, so it needn't be nearer the real one than the gap without."], "values": {"formation_energy_eV_per_atom": -1.955, "energy_above_hull_meV_per_atom": 29, "band_gap_eV": 4.56, "gap_is_direct": true, "least_direct_gap_eV": 4.56, "density_g_per_cm3": 3.8, "volume_Å3_per_atom": 39.37, "magnetic_order": "none", "formation_energy_with_spin_orbit_eV_per_atom": -1.953, "band_gap_with_spin_orbit_eV": 4.4, "least_direct_gap_with_spin_orbit_eV": 4.4, "dimensions_of_bonding": 3, "is_polar": false, "nearest_neighbours_Å": {"K–Br": 3.29, "Fr–Br": 3.63}, "neighbours": {"Fr": "6 Br at 3.63 Å [FrBr₆ octahedron, angles 82 to 98°]", "K": "6 Br (3 at 3.29 and 3 at 3.30 Å) [KBr₆ octahedron]", "Br1": "6 K at 3.30 Å", "Br2": "3 K at 3.29 Å and 3 Fr at 3.63 Å"}, "lowest_mixture_of_other_formulas": [{"formula": "KBr", "space_group": "Fm-3m", "share_of_atoms": 0.667, "formation_energy_eV_per_atom": -1.979, "structure_is_from": "the Materials Project"}, {"formula": "FrBr", "space_group": "Pm-3m", "share_of_atoms": 0.333, "formation_energy_eV_per_atom": -1.992, "structure_is_by_analogy": true}], "energy_above_that_mixture_meV_per_atom": 29}, "structure": {"cell": {"a": 4.764, "c": 12.02}, "sites": [["Fr", "1a", 0, 0, 0], ["K", "2d", "1/3", "2/3", 0.3485], ["Br", "1b", 0, 0, 0.5], ["Br", "2d", "1/3", "2/3", 0.8023]], "relaxed_in": "r²SCAN+rVV10", "before_relaxation": {"source": "a guess, made by putting other elements into another crystal's structure, with its cell estimated from like compounds, by learned potentials and a fit to DFT's volumes", "space_group": "P-3m1", "cell": {"a": 4.865, "c": 12.017}, "sites": [["Fr", "1a", 0, 0, 0], ["K", "2d", "1/3", "2/3", 0.345], ["Br", "1b", 0, 0, 0.5], ["Br", "2d", "1/3", "2/3", 0.8088]]}}, "notes_on_the_results": {"notes": ["The relaxed crystal is itself among the listed phases, one built by analogy with a form of CsK₂Br₃.", "No moments survive from a start with parallel spins.", "The band gap is direct, at Γ."]}, "run_times": {"relaxation_and_ground_state": ["The learned potential PET-MAD, first guess at the structure, which DFT may not use (6 atoms): 10 s on 4 vCPUs (AMD EPYC).", "r²SCAN+rVV10 single point, 2 runs (6 atoms): 23 s (36 k-points) and 40 s (50 k-points, spin-polarised) on 4 vCPUs (Intel Xeon).", "r²SCAN+rVV10 relaxation (6 atoms, 50 k-points, 8 steps): 80 s on 4 vCPUs (Intel Xeon).", "r²SCAN+rVV10 relaxation (6 atoms, 192 k-points, 2 steps): 13 s on 16 vCPUs (Intel Xeon).", "r²SCAN+rVV10 single point with band energies, 2 runs (6 atoms, 50 k-points): 20 s (bands at 3 k-points) and 23 s (bands at 51 k-points) on 4 vCPUs (Intel Xeon).", "r²SCAN+rVV10+SOC single point with band energies (6 atoms, 36 k-points, bands at 8 k-points): 45 s on 4 vCPUs (Intel Xeon).", "r²SCAN+rVV10+SOC single point with band energies (6 atoms, 36 k-points, with a search for the band edges over many further k-points): 47 s on 16 vCPUs (Intel Xeon).", "Together these used 32 vCPU-minutes."]}}